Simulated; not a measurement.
{"formula": "K3Na2SnP3", "space_group": "Cmce", "property": "point defect", "of": {"defect": "Sn on Na's site", "site": ["Na", "8d", 0.2446, 0, 0]}, "method": {"name": "HSE06 supercell at one k-point, with the atoms held where r²SCAN+rVV10 left them after a search in PBEsol, and corrected for its size", "program": "VASP 6.6.1, with our DFT code for the band gap and the permittivities, and pydefect 0.10.1 for the correction"}, "notes": ["Charges from +3 to −1 were calculated, in a supercell of 72 atoms whose images lie 10.5 Å apart. There, at one mean-value k-point, away from Γ, VASP relaxed 17 defect structures with PBEsol, and then, with r²SCAN+rVV10, the best at each charge that the defect held. A relaxation stops, often at its first step in the second functional, once it is predicted to gain under 4 meV more in the first or 8 meV in the second, and that gain is counted. One that runs out of steps may have up to 50 meV left. The size correction (after Kumagai and Oba) uses a static permittivity of 8.6 to 13.2 by axis. Of two sites it is on the one that is lowest at a charge of +3, by 0.45 eV in PBEsol. Its other charges were started only there, and on another site its levels may differ.", "Only the nearest neighbours are listed, so longer bonds may be left out.", "The remaining notes are on the crystal's structure and ground state.", "The gap in r²SCAN+rVV10 is typically 20 to 30% too narrow, by our tests."], "caution": "Some of these results are doubtful; see the notes after them.", "values": {"host_band_gap_eV": 1.82, "stable_charges": [3, 2, 1, 0], "transition_levels": [{"charges": "+3/+2", "above_valence_band_eV": 0.53, "below_conduction_band_eV": 1.3}, {"charges": "+2/+1", "above_valence_band_eV": 0.71, "below_conduction_band_eV": 1.12}, {"charges": "+1/0", "above_valence_band_eV": 1.75, "below_conduction_band_eV": 0.07}]}, "structure": {"cell": {"a": 19.827, "b": 6.617, "c": 14.904}, "sites": [["K", "8f", 0, 0.2359, 0.1802], ["K", "16g", 0.1673, 0.228, 0.8239], ["Na", "8d", 0.0808, 0, 0], ["Na", "8d", 0.2446, 0, 0], ["Sn", "8d", 0.4114, 0, 0], ["P", "8f", 0, 0.2043, 0.407], ["P", "16g", 0.1583, 0.2205, 0.604]], "relaxed_in": "r²SCAN+rVV10", "starting_structure": "a calculated one from the Materials Project"}, "ground_state": {"method": "r²SCAN+rVV10", "program": "our DFT code", "energy_above_hull_meV_per_atom": 0, "magnetic_order": "none"}, "notes_on_the_results": {"notes": ["VASP then ran HSE06 on five of the defect's structures and on the perfect cell, with the atoms held. Those are the states that were stable in r²SCAN or might become so, and the hybrid hasn't tested any other charge. The valence-band top is the perfect cell's highest level, moved by r²SCAN's step from its k-point to the true top, and the gap of 1.8 eV is HSE06's by our DFT code. These values leave out spin–orbit coupling, which hardly changes the ground state's gap.", "As the Fermi level rises through the gap, the defect's charge goes from +3 to +2, then +1, then 0. (+3/+2) lies 0.53 eV above the valence-band top and 1.30 eV below the conduction-band bottom. (+2/+1) lies 0.71 eV above the valence-band top and 1.12 eV below the conduction-band bottom. (+1/0) lies 1.75 eV above the valence-band top and 0.07 eV below the conduction-band bottom. No negative state was found to be stable in the gap (though the crossing (0/−1) lies only 0.06 eV inside the conduction band).", "Counting from the valence-band top, the study from r²SCAN+rVV10's energies, in the same gap, has (+3/+2) at 0.40 eV; (+2/+1) at 0.67 eV; (+1/0) at 1.62 eV.", "At a charge of +3, it has 4 P at 2.59 to 2.64 Å, 3 Na at 3.31 to 3.42 Å, 1 Sn at 3.47 Å and 2 K at 3.57 Å, where Na had 4 P at 2.87 to 2.96 Å, 3 Na at 3.25 to 3.32 Å, 1 Sn at 3.31 Å and 2 K at 3.39 Å. At a charge of +2, with one unpaired electron and 63% of the atoms' spin on one Sn and three P, it has 4 P at 2.65 to 2.76 Å, 3 Na at 3.31 to 3.44 Å, 1 K at 3.45 Å and 1 Sn at 3.45 Å, where Na had 4 P at 2.87 to 2.96 Å, 3 Na at 3.25 to 3.32 Å, 1 Sn at 3.31 Å and 2 K at 3.39 Å (of which 1 K is now 3.61 Å away). At a charge of +1, it has 4 P at 2.70 to 2.95 Å, 3 Na at 3.29 to 3.46 Å, 1 K at 3.35 Å and 1 Sn at 3.45 Å, where Na had 4 P at 2.87 to 2.96 Å, 3 Na at 3.25 to 3.32 Å, 1 Sn at 3.31 Å and 2 K at 3.39 Å (of which 1 K is now 3.64 Å away). At a charge of 0, with one unpaired electron and 40% of the atoms' spin on one Sn and one P, it has 4 P at 2.75 to 2.90 Å, 3 Na at 3.31 to 3.41 Å, 2 K at 3.39 to 3.59 Å and 1 Sn at 3.43 Å, where Na had 4 P at 2.87 to 2.96 Å, 3 Na at 3.25 to 3.32 Å, 1 Sn at 3.31 Å and 2 K at 3.39 Å.", "The charge +2 is stable by only 0.09 eV, which is within this method's error, so it may not be stable at all."], "on_the_method": {"known_error": "This sort of defect wasn't checked systematically, but donors' levels deeper than 0.1 eV were 0.3 eV from measured ones on average, and anion vacancies' 0.5 eV."}}, "run_times": {"this_property": ["Our DFT code, r²SCAN single point (36 atoms, 12 k-points): 25 s on 4 vCPUs (AMD EPYC).", "Our DFT code, r²SCAN single point (36 atoms, 48 k-points): 17 s on 16 vCPUs (AMD EPYC).", "Our DFT code, r²SCAN single point with band energies, 3 runs (36 atoms): from 10 s (24 k-points, bands at 4 k-points) to 27 s (12 k-points, bands at 59 k-points) on 16 vCPUs (AMD EPYC), summing to 57 s.", "Our DFT code, HSE06 single point with band energies (36 atoms, 6 k-points, bands at 2 k-points): 2.8 min on 32 vCPUs (Intel Xeon).", "Our DFT code, r²SCAN DFPT Γ-point phonons, permittivity and Born charges with their ground state (36 atoms, 16 k-points, further k-points of its own for the field's response): 3.0 min on 16 vCPUs (AMD EPYC).", "pydefect, finite-size charge corrections, 22 runs: 2 s each on 4 vCPUs (AMD EPYC), summing to 44 s.", "Its runs, timed or not, include those on the perfect crystal, and the semilocal search for the defect's structures."]}}